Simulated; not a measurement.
{"formula": "La3Au4Al7", "space_group": "C2/m", "property": "Bader charges", "method": {"name": "r²SCAN, with Bader's analysis of the density", "program": "our DFT code", "known_error": "In our tests on over 100 crystals, our DFT code's and VASP's mean charges of an element differed by 0.01 e in the median, and by about 0.3 e at most, in perchlorates, where our DFT code's match a calculation with all the electrons."}, "notes": ["Sites are numbered by element in the order of the structure's list, and are given only where an element's atoms differ by 0.05 e or more.", "A Bader charge is not an oxidation state: in a salt it's usually smaller, and in an alloy it also counts how the atoms share the space.", "Our own script averages the atoms' charges, and gives any maximum of the density on a bond between two like atoms of a non-metal or metalloid to those atoms.", "Electrons between the atoms, as in an electride, count as an atom's unless the density has a maximum there.", "The values leave out spin–orbit coupling."], "values": {"mean_charges_e": {"La": 1.46, "Au": -2.62, "Al": 0.87}, "charges_of_unlike_sites_e": {"La1": 1.62, "La2": 1.39, "Au1": -2.45, "Au2": -2.79, "Al1": 0.24, "Al2": 0.88, "Al3": 1.27, "Al4": 0.77}, "mean_basin_volumes_Å3": {"La": 21.6, "Au": 32.5, "Al": 13.6}}, "structure": {"cell": {"a": 16.419, "b": 4.428, "c": 9.867, "beta": 126.01}, "sites": [["La", "2a", 0, 0, 0], ["La", "4i", 0.3119, 0, 0.315], ["Au", "4i", 0.1287, 0, 0.8534], ["Au", "4i", 0.3451, 0, 0.7175], ["Al", "2c", 0, 0, 0.5], ["Al", "4i", 0.152, 0, 0.4229], ["Al", "4i", 0.3258, 0, 0.9702], ["Al", "4i", 0.4999, 0, 0.2878]], "relaxed_in": "r²SCAN", "starting_structure": "a calculated one from the Alexandria database"}, "ground_state": {"method": "r²SCAN", "program": "our DFT code", "energy_above_hull_meV_per_atom": 62, "magnetic_order": "none"}, "run_times": {"this_property": ["Our DFT code, r²SCAN single point with Bader charges (14 atoms, 324 k-points): 21 s on 16 vCPUs (AMD EPYC)."]}}